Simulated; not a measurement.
{"material": "amorphous SiO₂/largely crystalline HfO₂ with an oxide layer of 75% Th and 25% Mg", "family": "dipole layers between amorphous silica and largely crystalline hafnia", "design": {"dopant": "Th", "codopant": "Mg", "share": 25}, "added_cations_1e14_per_cm2": {"Mg": 1.81, "Th": 5.44}, "method": "Learned potentials made this structure. NEP89 quenched the two films, and PET-MAD relaxed them, and then, with every mass set to 25 u, melted the middle of the stack at 5000 K, held it at 3200 K for 4.5 ps, cooled it to 1400 K in 9 ps and then to 100 K, and relaxed it. r²SCAN at 500 eV (PAW, Γ point, dipole correction) then relaxed it for up to 12 steps, towards 0.12 eV/Å. Atoms tagged 0 stayed where the potentials put them, and those tagged 2 moved as one body. The undoped stacks' and crystalline oxides' values were calculated beforehand in the DFT code, with the same PAW files. A threshold shift is the vacuum step of a blank, which is the same stack with a layer of HfO₂, less this stack's.", "check_against_measurements": "This method missed its check: for six elements, differences between mean shifts were 0.32 V off, where 0.25 was allowed and predicting no change gives 0.44. That supports a large change's direction, and not its size. The other quantities are unchecked. No measured shift was compared for Th.", "limits": "There is no silicon channel, gate metal or fixed charge, and the layer was put at the interface by hand. The potentials have no explicit long-range electrostatics. PET-MAD's energies favour large dipoles more than r²SCAN's do, so it probably exaggerates differences between layers. The slab's free faces can set its gap. The melt's height is fixed by an assumed volume for each oxide, which the added thickness mostly repeats.", "note": "This is one small glass. Its step scatters from glass to glass by 0.6 to 1.2 V, depending on the layer, so only the mean of many is a prediction. A state's shares are as the DFT code divides it among the atoms, and another division would give other shares.", "zero_of_the_shifts": "The blank only adds HfO₂ to HfO₂, which should shift nothing, yet its vacuum step lies 0.26 ± 0.05 V from that of the stack with no layer, for an unknown cause. So the zero of these shifts is unsure by about that much, and those from the blank were mostly more negative than the measured ones.", "threshold_shift_of_all_cells_V": {"mean": -0.426, "standard_error": 0.066, "cells": 126, "mean_from_the_stack_with_no_layer": -0.151}, "r2SCAN": {"vacuum_step_hafnia_less_silica_eV": -1.346, "slab_gap_eV": 4.302, "highest_filled_state_shares": {"O": 0.94, "Si": 0.01, "Hf": 0.01, "Mg": 0.0, "Th": 0.04}, "lowest_empty_state_shares": {"O": 0.39, "Si": 0.0, "Hf": 0.6, "Mg": 0.0, "Th": 0.0}, "threshold_shift_V": -0.294, "largest_force_left_eV_per_angstrom": 0.063, "dopants": {"Mg": {"effective_coordination_number": 4.76, "oxygen_bond_angstrom": 2.068, "share_of_its_oxygens_on_Si": 0.2, "share_of_its_oxygens_on_Hf": 0.9}, "Th": {"effective_coordination_number": 5.68, "oxygen_bond_angstrom": 2.34, "share_of_its_oxygens_on_Si": 0.54, "share_of_its_oxygens_on_Hf": 0.46}}, "Si_O_Si_bridges": 40, "oxygens_on_one_Si": 16, "O_O_bonds": 0}, "HSE06_on_that_structure": {"vacuum_step_hafnia_less_silica_eV": -1.455, "slab_gap_eV": 5.339}, "structure_from_the_learned_potentials": {"cell_angstrom": [10.5, 10.5, 29.0], "elements": "O O Si O Si O Si O O O O Si O Si O O Si O O O O O O Si O O O O Si O O O Si Si Si O O Si O O Si O Si O O Si Si O O Si O Si Si O Si Si O O O O O O O O O O O Si O O Si Si O O Hf Hf O O O Hf Hf O O O O Hf Hf O Hf O Hf Hf O O O O O O O Hf Hf O O O O O O O O O Hf Hf O O O Hf Hf O O Hf O Hf O O O O Hf O Hf Hf O Hf Hf O O O O O Hf O Hf O O O Mg Th Th O Th O O O Mg O O O O O Th O O O Th O O Th", "tags": "0000110011101101010100000011000010000101101100111010111101000110010010101112212211121221222121112122111121111221121212222122211122211222121212211111111111111111111111", "positions_angstrom": [[2.664, 7.051, 7.32], [5.564, 3.476, 7.791], [6.219, 0.589, 6.821], [2.446, 10.055, 8.731], [5.438, 6.714, 15.158], [6.593, 9.595, 9.628], [6.163, 3.412, 6.29], [1.375, 8.033, 5.287], [10.115, 5.033, 18.12], [9.208, 6.961, 16.386], [6.328, 5.432, 14.71], [8.824, 4.387, 7.109], [3.874, 6.358, 15.341], [6.066, 3.21, 10.822], [7.292, 1.156, 7.933], [1.485, 5.601, 11.042], [5.41, 6.345, 5.797], [3.683, 6.914, 9.786], [6.736, 7.254, 5.488], [8.826, 8.55, 10.331], [0.376, 8.959, 7.538], [8.032, 5.595, 7.788], [9.531, 3.603, 8.349], [0.558, 3.048, 8.371], [3.46, 4.846, 8.369], [6.916, 9.828, 6.086], [6.349, 3.096, 12.4], [6.228, 1.656, 10.306], [0.179, 8.973, 5.94], [4.008, 6.889, 5.103], [3.392, 2.081, 8.391], [5.607, 4.732, 5.473], [0.222, 4.612, 10.779], [7.649, 8.38, 6.279], [3.836, 6.4, 8.247], [9.908, 4.815, 5.968], [5.872, 1.86, 5.824], [0.346, 0.231, 14.672], [5.21, 6.528, 7.396], [1.333, 7.857, 9.821], [9.459, 9.943, 10.823], [7.77, 8.082, 7.889], [9.905, 6.489, 14.938], [7.09, 6.752, 9.943], [9.162, 8.438, 5.641], [3.307, 0.58, 7.769], [7.992, 5.455, 9.496], [2.261, 8.509, 16.539], [9.124, 7.411, 13.877], [0.934, 4.253, 5.862], [9.985, 3.818, 11.98], [4.21, 3.451, 8.655], [7.126, 0.642, 9.473], [6.874, 0.474, 13.353], [1.11, 9.204, 8.985], [7.506, 8.24, 9.451], [0.987, 2.714, 5.241], [4.619, 3.601, 10.237], [1.383, 4.032, 7.392], [1.86, 5.415, 5.229], [4.829, 0.07, 7.517], [0.914, 3.348, 9.905], [8.583, 0.737, 10.204], [2.594, 0.757, 6.314], [7.766, 3.491, 6.309], [9.29, 10.215, 12.39], [0.278, 0.039, 5.434], [2.464, 6.873, 5.7], [1.324, 3.41, 16.309], [0.528, 1.597, 7.622], [2.334, 6.997, 10.785], [1.073, 1.298, 6.093], [7.456, 5.437, 18.221], [2.47, 3.642, 19.992], [8.916, 5.377, 19.747], [2.524, 8.808, 23.476], [1.053, 8.811, 22.083], [2.118, 1.838, 18.259], [9.024, 8.819, 21.876], [2.526, 1.806, 23.476], [9.042, 8.726, 19.747], [9.83, 0.143, 20.196], [4.942, 7.083, 20.253], [1.378, 0.059, 23.897], [4.97, 3.347, 20.178], [2.525, 5.304, 23.474], [10.441, 3.557, 22.36], [4.654, 1.744, 17.901], [7.778, 5.309, 23.46], [3.823, 7.056, 23.846], [5.188, 7.058, 22.37], [3.556, 1.736, 19.759], [3.822, 0.057, 23.851], [7.389, 9.105, 18.611], [9.358, 10.372, 15.258], [6.574, 0.207, 16.118], [9.024, 1.808, 21.878], [7.154, 3.44, 16.666], [1.056, 5.306, 22.077], [5.186, 0.058, 22.373], [6.034, 0.032, 18.015], [0.05, 1.686, 13.924], [1.08, 0.754, 16.065], [2.492, 7.208, 19.497], [3.77, 8.812, 21.89], [3.925, 0.611, 15.124], [10.223, 7.028, 20.146], [7.709, 3.685, 19.973], [1.18, 9.646, 13.888], [6.3, 8.809, 22.077], [5.189, 3.557, 22.37], [1.062, 3.624, 18.53], [5.034, 5.289, 18.384], [6.302, 1.806, 22.084], [10.239, 3.56, 20.237], [10.443, 7.058, 22.359], [3.602, 8.876, 19.806], [9.075, 7.061, 23.828], [6.632, 0.056, 23.895], [7.777, 8.809, 23.462], [9.028, 5.31, 21.875], [6.23, 7.188, 18.645], [1.378, 3.558, 23.897], [9.073, 0.061, 23.839], [3.774, 1.805, 21.89], [4.937, 0.128, 20.171], [2.905, 1.792, 16.326], [2.357, 10.391, 19.694], [7.78, 1.807, 23.466], [10.44, 0.061, 22.363], [3.822, 3.554, 23.846], [6.268, 3.566, 18.586], [8.876, 1.955, 19.806], [6.302, 5.309, 22.076], [6.633, 3.562, 23.891], [1.38, 7.055, 23.892], [7.185, 1.515, 18.819], [9.073, 3.56, 23.831], [3.523, 5.407, 19.675], [3.774, 5.304, 21.89], [7.679, 5.389, 16.186], [1.056, 1.809, 22.081], [6.634, 7.06, 23.89], [10.022, 2.03, 18.13], [2.734, 4.859, 15.897], [2.85, 8.338, 14.409], [5.807, 2.012, 14.714], [7.25, 4.135, 10.132], [9.718, 2.646, 15.88], [8.051, 2.561, 14.438], [6.341, 7.07, 16.531], [2.337, 5.168, 17.914], [0.782, 0.261, 18.406], [7.726, 7.072, 20.013], [9.354, 4.896, 15.044], [2.713, 7.599, 12.228], [4.846, 8.807, 18.204], [3.938, 3.289, 15.534], [7.705, 9.222, 14.33], [0.34, 10.162, 10.054], [1.03, 6.504, 15.118], [10.353, 9.019, 18.264], [8.676, 2.085, 12.424], [5.493, 8.085, 14.291], [9.52, 5.511, 10.065], [0.93, 7.179, 17.63]]}, "structure_after_r2SCAN": {"cell_angstrom": [10.5, 10.5, 29.0], "elements": "O O Si O Si O Si O O O O Si O Si O O Si O O O O O O Si O O O O Si O O O Si Si Si O O Si O O Si O Si O O Si Si O O Si O Si Si O Si Si O O O O O O O O O O O Si O O Si Si O O Hf Hf O O O Hf Hf O O O O Hf Hf O Hf O Hf Hf O O O O O O O Hf Hf O O O O O O O O O Hf Hf O O O Hf Hf O O Hf O Hf O O O O Hf O Hf Hf O Hf Hf O O O O O Hf O Hf O O O Mg Th Th O Th O O O Mg O O O O O Th O O O Th O O Th", "tags": "0000110011101101010100000011000010000101101100111010111101000110010010101112212211121221222121112122111121111221121212222122211122211222121212211111111111111111111111", "positions_angstrom": [[2.664, 7.051, 7.32], [5.564, 3.476, 7.791], [6.219, 0.589, 6.821], [2.446, 10.055, 8.731], [5.859, 7.294, 14.935], [6.625, 9.635, 9.649], [6.163, 3.412, 6.29], [1.375, 8.033, 5.287], [10.592, 5.77, 17.924], [9.635, 7.631, 16.121], [6.784, 6.04, 14.498], [8.824, 4.387, 7.109], [4.316, 6.917, 15.159], [6.127, 3.292, 10.777], [7.292, 1.156, 7.933], [1.639, 5.674, 10.985], [5.41, 6.345, 5.797], [3.76, 6.981, 9.751], [6.736, 7.254, 5.488], [8.87, 8.632, 10.33], [0.376, 8.959, 7.538], [8.032, 5.595, 7.788], [9.531, 3.603, 8.349], [0.558, 3.048, 8.371], [3.46, 4.846, 8.369], [6.916, 9.828, 6.086], [6.399, 3.32, 12.346], [6.295, 1.722, 10.319], [0.179, 8.973, 5.94], [4.008, 6.889, 5.103], [3.392, 2.081, 8.391], [5.607, 4.732, 5.473], [0.331, 4.756, 10.731], [7.649, 8.38, 6.279], [3.836, 6.4, 8.247], [9.908, 4.815, 5.968], [5.872, 1.86, 5.824], [0.755, 0.702, 14.567], [5.21, 6.528, 7.396], [1.36, 7.875, 9.791], [9.527, 10.02, 10.799], [7.77, 8.082, 7.889], [10.357, 7.064, 14.719], [7.164, 6.795, 9.972], [9.162, 8.438, 5.641], [3.307, 0.58, 7.769], [8.065, 5.517, 9.479], [2.724, 9.086, 16.293], [9.555, 7.882, 13.61], [0.934, 4.253, 5.862], [10.124, 4.122, 12.011], [4.21, 3.451, 8.655], [7.157, 0.678, 9.483], [7.289, 0.913, 13.303], [1.116, 9.214, 8.966], [7.547, 8.286, 9.46], [0.987, 2.714, 5.241], [4.657, 3.627, 10.219], [1.383, 4.032, 7.392], [1.86, 5.415, 5.229], [4.829, 0.07, 7.517], [0.917, 3.394, 9.903], [8.638, 0.78, 10.147], [2.594, 0.757, 6.314], [7.766, 3.491, 6.309], [9.51, 10.404, 12.339], [0.278, 0.039, 5.434], [2.464, 6.873, 5.7], [1.743, 4.03, 16.089], [0.528, 1.597, 7.622], [2.429, 7.097, 10.748], [1.073, 1.298, 6.093], [7.923, 6.146, 18.004], [2.919, 4.329, 19.774], [9.377, 6.085, 19.53], [2.984, 9.513, 23.252], [1.513, 9.516, 21.858], [2.533, 2.517, 18.079], [9.484, 9.524, 21.651], [2.986, 2.511, 23.251], [9.507, 9.426, 19.527], [10.303, 0.846, 19.971], [5.416, 7.771, 20.033], [1.838, 0.764, 23.673], [5.417, 4.06, 19.955], [2.985, 6.009, 23.249], [10.901, 4.262, 22.136], [5.077, 2.396, 17.699], [8.238, 6.014, 23.236], [4.283, 7.762, 23.622], [5.648, 7.763, 22.146], [3.997, 2.427, 19.536], [4.281, 0.762, 23.627], [7.844, 9.786, 18.416], [9.815, 10.768, 15.186], [7.012, 0.789, 16.003], [9.484, 2.513, 21.654], [7.631, 4.101, 16.496], [1.516, 6.012, 21.853], [5.645, 0.763, 22.149], [6.476, 0.707, 17.876], [0.361, 2.072, 13.728], [1.505, 1.346, 15.899], [2.956, 7.877, 19.277], [4.23, 9.517, 21.666], [4.334, 1.235, 14.974], [10.686, 7.733, 19.936], [8.178, 4.395, 19.762], [1.601, 10.171, 13.724], [6.76, 9.514, 21.853], [5.649, 4.262, 22.146], [1.502, 4.311, 18.304], [5.504, 5.979, 18.151], [6.762, 2.511, 21.859], [10.703, 4.251, 20.016], [10.903, 7.764, 22.135], [4.054, 9.544, 19.588], [9.535, 7.766, 23.604], [7.092, 0.761, 23.671], [8.237, 9.515, 23.238], [9.488, 6.015, 21.651], [6.695, 7.885, 18.426], [1.838, 4.263, 23.673], [9.533, 0.766, 23.614], [4.234, 2.51, 21.665], [5.388, 0.811, 19.968], [3.317, 2.423, 16.149], [2.818, 11.057, 19.452], [8.239, 2.512, 23.242], [10.9, 0.766, 22.139], [4.282, 4.259, 23.622], [6.744, 4.263, 18.385], [9.335, 2.655, 19.579], [6.762, 6.014, 21.852], [7.093, 4.267, 23.667], [1.84, 7.761, 23.667], [7.623, 2.21, 18.655], [9.532, 4.265, 23.607], [3.994, 6.073, 19.438], [4.234, 6.009, 21.666], [8.121, 6.026, 15.979], [1.516, 2.514, 21.857], [7.094, 7.765, 23.666], [10.438, 2.739, 17.889], [3.142, 5.453, 15.667], [3.242, 8.812, 14.159], [6.19, 2.542, 14.594], [7.34, 4.173, 10.08], [10.149, 3.256, 15.597], [8.425, 3.089, 14.227], [6.792, 7.75, 16.267], [2.799, 5.829, 17.686], [1.206, 0.936, 18.171], [8.187, 7.766, 19.797], [9.805, 5.482, 14.901], [2.85, 7.784, 12.129], [5.304, 9.476, 18.001], [4.353, 3.899, 15.357], [8.118, 9.644, 14.328], [0.388, 10.216, 10.006], [1.476, 7.063, 14.943], [10.794, 9.687, 18.038], [8.918, 2.286, 12.284], [5.862, 8.628, 14.016], [9.623, 5.605, 9.965], [1.386, 7.836, 17.426]]}, "run_times": ["melt and quench of 2 cells with the learned potential PET-MAD, 64 runs (166 atoms): 3,061 to 6,061 s each on 4 vCPUs (AMD EPYC, Intel Xeon).", "r²SCAN relaxation, 127 runs (166 atoms): 162 to 914 s each on 16 vCPUs (AMD EPYC, Intel Xeon).", "HSE06 single point, 4 runs (166 atoms): 492 to 948 s each on 16 vCPUs (AMD EPYC, Intel Xeon)."]}